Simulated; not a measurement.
{"subject": "Segregation of C in place of Si to the (103)[010] symmetric tilt boundary of WSi2 (C11b)", "series": ["Guests in place of Si at the (103)[010] symmetric tilt boundary of WSi2 (C11b), in which the guest changes", "C in place of Si at the grain boundaries of WSi2 (C11b), in which the boundary changes"], "method": "Plane-wave PAW r²SCAN, at a cutoff of 390 eV, with no spin–orbit coupling, zero-point energy or entropy. The periodic cell has 210 sites and one guest for every 1.00 nm² of the boundary, 10.1 Å from its images. Its size is fixed, and its second boundary, whose atoms are held, is 14.2 Å away. The learned potential PET-MAD proposed forms at the boundary from 36 starts. r²SCAN relaxed 8 of those forms, mostly the likeliest to be lowest. The perfect crystal, in a cell of 81 sites, was searched likewise. Throughout, the perfect crystal included, the guest replaces one Si atom. It may prefer another sort of site, which isn't compared here. A guest beside a vacancy wasn't tried, and a large one may lie lower there. Relaxations ran to 0.015 eV/Å, looser than the program's default, on 4 k-points with a Gaussian smearing of 0.25 eV. Each energy is a single point on 19 k-points, at a smearing of 0.15 eV, with a search for lower electronic states, extrapolated to no smearing. In those the program solves a few k-points and interpolates to the rest, which isn't its default, and the search's trials take a coarser mesh. The other cells' meshes are about as dense. The other methods are such single points on r²SCAN's lowest structures, scaled to their own volume of WSi2: PBEsol (390 eV, lengths × 0.9988) and RPBE (390 eV, lengths × 1.011). Neighbours are an element's atoms up to 1.25 times as far as its nearest. A segregation energy is a form's energy less that of the guest's lowest form in the perfect crystal, so a negative one means that the boundary binds it. The perfect crystal's lowest form was also relaxed in r²SCAN in a cell of 432 sites. That changes its lowest energy by -0.02 eV in r²SCAN, -0.01 eV in PBEsol and -0.01 eV in RPBE, and the segregation energies count from there. Whether the guest would dissolve or precipitate isn't tested.", "known_errors": "In our tests on 6 cases in conducting compounds, twice the area moved the lowest segregation energy by 0.03 eV on average (3% of the mean size, and at most 0.05 eV), and the change in the work of separation by 0.02 eV on average (2% of the mean size, and at most 0.03 eV). Harder searches on other potentials found a form over 0.05 eV lower, in the bulk or at the boundary, in 1 of 20 random cases, and on the faces in 1 of 20. The wider cells were of NiAl, RuAl and TiN, the searches were in those, ZrN and TaN, and neither had a silicide or an antisite. In MoSi2 and WSi2 a defect's energy can converge slowly with the cell's size. So a weak binding's sign may differ at a lower coverage. ", "lab_check": "Too few measurements could be compared to pass or fail our segregation energies in conducting compounds. Against the only one, a loosely measured free energy in NiAl, r²SCAN bound the guest too strongly, by 438% of the measured size.", "clean_boundary": {"method": "r²SCAN", "crystal": "C11b", "disorientation_deg": 78.16, "energy_J_m2": 0.89, "excess_volume_A": 0.03, "work_of_separation_J_m2": 4.23, "roomiest_hole_radius_A": 1.75, "roomiest_hole_radius_in_the_bulk_A": 1.74, "repeat_in_coincidence_cells": 1, "found_by": "A search of 1,704 trials on interatomic potentials, ranked by the learned PET-MAD, varied the grains' slide, the boundary's number of atoms and its repeat, at the crystal's composition. r²SCAN relaxed the lowest candidates, and this is the lowest of those that ended soundly, or the simplest that ties with it."}, "in_the_perfect_crystal": [{"form": "in place of Si", "r²SCAN": {"site_without_the_guest": {"neighbours": "9 Si at a mean 2.88 Å and 5 W at a mean 2.61 Å", "Voronoi_volume_A3": 13.4}, "guest_off_that_site_A": 0.57, "guest_to_neighbours_A": {"Si": [2.08], "W": [2.33, 2.33, 2.33, 2.33]}, "guest_Voronoi_volume_A3": 12.6, "largest_move_of_the_host_A": 0.07, "guest_Bader_charge_e": -1.32}}], "at_the_boundary": [{"form": "off its site, 0.9 Å from the plane, with one Si site left empty 1.9 Å away", "such_places_per_nm2": 5.02, "r²SCAN": {"site_without_the_guest": {"neighbours": "6 Si at a mean 2.82 Å and 6 W at a mean 2.62 Å", "Voronoi_volume_A3": 13.5}, "guest_off_that_site_A": 1.91, "guest_to_neighbours_A": {"Si": [1.81, 1.91, 1.91], "W": [2.33, 2.33, 2.62]}, "guest_Voronoi_volume_A3": 11.1, "largest_move_of_the_host_A": 0.41, "guest_Bader_charge_e": -2.48, "segregation_energy_eV": -1.32}}, {"form": "in place of Si, 1.0 Å from the plane", "such_places_per_nm2": 10.05, "r²SCAN": {"site_without_the_guest": {"neighbours": "9 Si at a mean 2.89 Å and 5 W at a mean 2.62 Å", "Voronoi_volume_A3": 13.5}, "guest_off_that_site_A": 1.45, "guest_to_neighbours_A": {"Si": [1.89, 1.96, 1.96], "W": [2.22, 2.22]}, "guest_Voronoi_volume_A3": 11.5, "largest_move_of_the_host_A": 0.16, "guest_Bader_charge_e": -2.37, "segregation_energy_eV": -1.18}}, {"form": "off its site, 0.9 Å from the plane, with one Si site left empty 2.0 Å away", "such_places_per_nm2": 5.02, "r²SCAN": {"site_without_the_guest": {"neighbours": "4 W at a mean 2.62 Å and 10 Si at a mean 2.86 Å", "Voronoi_volume_A3": 13.6}, "guest_off_that_site_A": 2.03, "guest_to_neighbours_A": {"Si": [1.81, 1.84, 1.93], "W": [2.23, 2.27]}, "guest_Voronoi_volume_A3": 10.7, "largest_move_of_the_host_A": 0.33, "guest_Bader_charge_e": -2.56, "segregation_energy_eV": -0.73}}, {"form": "in place of Si, 1.2 Å from the plane", "such_places_per_nm2": 10.05, "r²SCAN": {"site_without_the_guest": {"neighbours": "9 Si at a mean 2.88 Å and 5 W at a mean 2.61 Å", "Voronoi_volume_A3": 13.5}, "guest_off_that_site_A": 1.09, "guest_to_neighbours_A": {"Si": [1.84], "W": [2.23, 2.23, 2.27, 2.27]}, "guest_Voronoi_volume_A3": 12.3, "largest_move_of_the_host_A": 0.36, "guest_Bader_charge_e": -1.84, "segregation_energy_eV": -0.47}}], "lowest_form": {"segregation_energy_eV": {"r²SCAN": -1.32, "PBEsol": -0.89, "RPBE": -1.08}, "agreement": "The methods agree on the sign. In r²SCAN, PBEsol and RPBE the boundary binds the guest. They span 0.43 eV, or 33% of the largest."}, "cohesion": {"method": "The cell is parted at the weakest cut that was found for the clean boundary (others may be as weak) by 13 Å of vacuum, with a dipole correction, and relaxed. The change in the work of separation is the guest's energy on the faces less that in its lowest form at the boundary (Rice and Wang's measure), so a positive one strengthens it and a negative one embrittles it. This is ideal brittle parting, with no plasticity, and it matters only as far as the guest gathers there. r²SCAN relaxed 7 of the potential's forms on the faces.", "lab_check": "Too few measurements could be compared to pass or fail our changes to cohesion in conducting compounds. r²SCAN had the right sign for 0 of 2 guests that mechanical tests find to strengthen NiAl's boundaries, or for 2 of 2 with the guest left where the cut finds it. No other compound was checked.", "with_the_guest_in_its_lowest_form_on_or_just_under_either_face": {"form": "1.0 Å beyond the outermost plane of a face that ends in Si and W, with one Si site left empty 2.8 Å away", "r²SCAN": {"site_without_the_guest": {"neighbours": "4 W at a mean 2.62 Å and 5 Si at a mean 2.90 Å"}, "guest_off_that_site_A": 2.78, "guest_to_neighbours_A": {"Si": [1.9], "W": [1.99, 1.99]}, "largest_move_of_the_host_A": 0.46, "guest_Bader_charge_e": -1.71, "change_in_work_function_eV": 0.18, "segregation_energy_eV": -2.49}, "change_in_work_of_separation_eV_per_guest": {"r²SCAN": -1.17, "PBEsol": -1.13, "RPBE": -1.27}, "at_this_coverage": {"r²SCAN": {"J_m2": -0.19, "percent_of_the_clean_work": -4.5}}, "agreement": "The methods agree on the sign. In r²SCAN, PBEsol and RPBE it lowers the work of separation of the boundary. They span 0.14 eV, or 11% of the largest."}, "with_the_guest_left_where_that_cut_finds_it": {"form": "1.0 Å beyond the outermost plane of a face that ends in Si and W, with one Si site left empty on the other face", "r²SCAN": {"site_without_the_guest": {"neighbours": "4 W at a mean 2.62 Å and 5 Si at a mean 2.90 Å"}, "guest_to_neighbours_A": {"Si": [1.83], "W": [2.03, 2.03]}, "largest_move_of_the_host_A": 0.34, "guest_Bader_charge_e": -1.68, "change_in_work_function_eV": 0.13, "segregation_energy_eV": -1.99}, "change_in_work_of_separation_eV_per_guest": {"r²SCAN": -0.67, "PBEsol": -0.7, "RPBE": -0.79}, "at_this_coverage": {"r²SCAN": {"J_m2": -0.11, "percent_of_the_clean_work": -2.5}}, "agreement": "The methods agree on the sign. In r²SCAN, PBEsol and RPBE it lowers the work of this parting, which isn't the easiest. They span 0.12 eV, or 15% of the largest."}}, "structure": {"about": "The lowest form at the boundary, relaxed in r²SCAN, in Å, from the guest outwards. The boundary is normal to z.", "cell": [[8.029, -6.199, 0.0], [8.029, 6.199, 0.0], [0.0, 0.0, 28.349]], "atoms": "C 0.00 0.00 0.00; Si 0.00 1.13 -1.42; Si -1.58 0.34 1.01; Si 1.58 0.34 1.01; W 1.60 -1.19 -1.20; W -1.60 -1.19 -1.20; W 0.00 2.47 0.87; Si 0.00 0.79 2.97; Si 0.00 -0.77 -3.20; Si 0.00 -3.23 -1.02; Si 3.21 0.84 -1.12; Si -3.21 0.84 -1.12; Si 1.65 2.96 -1.14; Si -1.65 2.96 -1.14; W -1.66 -1.20 3.02; W 1.67 -1.20 3.02; Si -3.16 -1.70 0.90; Si 3.16 -1.70 0.90; W 1.62 1.30 -3.21; W -1.62 1.30 -3.21; W -3.19 2.47 0.89; W 3.19 2.47 0.89; W -1.63 -3.74 0.90; W 1.63 -3.74 0.90; Si 0.00 -3.19 2.83; Si -1.60 2.90 2.93; Si 1.60 2.90 2.93; Si -3.24 0.84 2.95; Si 3.24 0.84 2.95; Si 3.19 -0.78 -3.16; Si -3.19 -0.78 -3.16; Si 1.61 -2.86 -3.16; Si -1.61 -2.86 -3.16; Si 0.00 3.38 -3.20; Si 3.18 -3.26 -1.13; Si -3.18 -3.26 -1.13; Si -1.60 4.51 0.90; Si 1.60 4.51 0.90; Si -4.83 0.46 0.90; Si 4.83 0.46 0.90; Si 0.00 -0.81 4.96; W 4.80 -1.21 -1.15; W -4.80 -1.21 -1.15; W 0.00 5.00 -1.15; W -1.60 1.27 4.97; W 1.60 1.27 4.97; Si -3.20 -3.28 2.93; Si 3.20 -3.28 2.93; Si 1.61 -0.36 -5.21; Si -1.61 -0.36 -5.21; Si 0.00 1.72 -5.20; Si 3.22 3.35 -3.18; Si -3.22 3.35 -3.18; W 0.00 -2.42 -5.19; W 0.00 4.96 2.94; W -4.83 -1.23 2.92; W 4.83 -1.23 2.92; Si 0.00 -5.75 0.90; W 0.00 -4.90 -3.15; W 4.81 1.28 -3.17; W -4.81 1.28 -3.17; Si -3.21 -0.81 4.95; Si -1.60 -2.88 4.96; Si 1.60 -2.88 4.96; Si 3.21 -0.81 4.95; Si 0.00 3.32 4.96; Si 3.23 1.73 -5.20; Si -3.23 1.73 -5.20; W 3.21 -2.42 -5.20; W -3.21 -2.42 -5.20; Si 6.42 0.86 -1.13; Si -6.42 0.86 -1.13; W 1.61 3.78 -5.20; W -1.61 3.78 -5.20; Si -3.21 3.32 4.96; Si 3.21 3.32 4.96; W 0.00 -4.93 4.95; W -4.81 1.26 4.96; W 4.81 1.26 4.96; Si 1.61 -4.48 -5.17; Si -1.61 -4.48 -5.17; Si 4.81 -0.36 -5.19; Si -4.81 -0.36 -5.19; Si -6.44 0.85 2.92; Si 6.44 0.85 2.92; Si 0.00 1.69 6.97; Si -1.61 -0.39 6.99; Si 1.61 -0.39 6.99; Si 6.41 -0.76 -3.15; Si -6.41 -0.76 -3.15; W 0.00 0.07 -7.22; W 0.00 -2.45 6.99; Si 1.60 -1.99 -7.21; Si -1.61 -1.99 -7.21; Si 1.61 2.13 -7.23; Si -1.61 2.13 -7.23; Si 0.00 5.84 -5.19; Si -3.21 1.69 6.97; Si 3.21 1.69 6.97; W 3.21 0.07 -7.22; W -3.21 0.07 -7.22; W -3.22 -2.45 6.99; W 3.22 -2.45 6.99; W -1.60 3.76 6.98; W 1.61 3.76 6.98; Si -6.42 -0.79 4.94; Si 6.42 -0.79 4.94; Si 0.00 -4.07 -7.22; Si 0.00 4.21 -7.20; Si -1.60 -4.50 6.96; Si 1.61 -4.50 6.96; Si -4.82 -0.38 6.98; Si 4.82 -0.38 6.98; Si 4.81 -1.99 -7.21; Si -4.82 -1.99 -7.21; Si 4.82 2.13 -7.23; Si -4.82 2.13 -7.23; W 0.00 0.05 9.00; Si 0.00 5.82 6.98; Si -1.61 -2.01 8.99; Si 1.61 -2.01 8.99; Si 0.00 -1.59 -9.24; Si 1.61 0.50 -9.23; Si -1.61 0.50 -9.23; Si -1.60 2.11 9.01; Si 1.61 2.11 9.01; W -3.21 0.05 9.00; W 3.21 0.05 9.00; W 0.00 2.56 -9.23; W 6.42 0.07 -7.21; W -6.42 0.07 -7.21; Si 0.00 -4.09 9.01; Si 3.21 -1.59 -9.24; Si -3.21 -1.59 -9.24; Si 0.00 4.19 8.99; W 1.60 -3.64 -9.24; W -1.60 -3.64 -9.24; W 3.21 2.56 -9.24; W -3.21 2.56 -9.24; Si -4.82 -2.01 8.99; Si 4.82 -2.01 8.99; Si 4.82 0.50 -9.22; Si -4.82 0.50 -9.22; Si -4.82 2.11 9.01; Si 4.82 2.11 9.01; Si 1.60 4.61 -9.24; Si -1.61 4.61 -9.24; Si 0.00 -5.70 -9.22; W -6.42 0.05 9.00; W 6.42 0.05 9.00; Si -1.61 0.48 11.01; Si 1.61 0.48 11.01; Si 0.00 -1.60 11.02; Si 0.00 0.90 -11.26; W 0.00 2.55 11.02; W 1.60 -1.16 -11.24; W -1.61 -1.16 -11.24; Si -3.21 -1.60 11.02; Si 3.21 -1.60 11.02; Si 0.00 -3.22 -11.26; W -1.61 -3.66 11.02; W 1.61 -3.66 11.02; Si 3.21 0.90 -11.26; Si -3.21 0.90 -11.26; Si 1.61 2.98 -11.26; Si -1.61 2.98 -11.26; W -3.21 2.55 11.02; W 3.21 2.55 11.02; Si -4.82 0.48 11.01; Si 4.82 0.48 11.01; Si -1.60 4.60 11.02; Si 1.61 4.60 11.02; Si 3.21 -3.22 -11.26; Si -3.21 -3.22 -11.26; W 4.82 -1.16 -11.24; W -4.82 -1.16 -11.24; W 0.00 5.04 -11.24; Si 0.00 -5.71 11.01; Si 6.42 0.90 -11.26; Si -6.42 0.90 -11.26; Si 0.00 0.89 13.04; W 1.61 -1.17 13.03; W -1.61 -1.17 13.03; Si 0.00 -0.70 -13.28; Si 0.00 -3.23 13.04; W -1.61 1.32 -13.28; W 1.61 1.32 -13.28; Si 3.21 0.89 13.04; Si -3.21 0.89 13.04; Si -1.61 2.97 13.04; Si 1.61 2.97 13.04; Si -1.61 -2.83 -13.28; Si 1.61 -2.83 -13.28; Si 3.21 -0.70 -13.28; Si -3.21 -0.70 -13.28; Si 0.00 3.37 -13.28; Si -3.21 -3.23 13.04; Si 3.21 -3.23 13.04; W -4.82 -1.17 13.03; W 4.82 -1.17 13.03; W 0.00 5.03 13.03; Si 3.21 3.37 -13.28; Si -3.21 3.37 -13.28; W 0.00 -4.88 -13.28; W 4.82 1.32 -13.28; W -4.82 1.32 -13.28; Si -6.42 0.89 13.04; Si 6.42 0.89 13.04; Si 6.42 -0.70 -13.28; Si -6.42 -0.70 -13.28"}, "run_times": ["relaxations with the learned potential PET-MAD, which propose the guest's sites, 3 runs (81 to 210 atoms): 90 to 303 s each on 16 vCPUs (AMD EPYC, Intel Xeon).", "r²SCAN relaxation, 24 runs (81 to 210 atoms): 43 to 1,685 s each on 8 vCPUs (AMD EPYC, Intel Xeon).", "r²SCAN single point, with a search for lower electronic states, in the DFT code, 4 runs (81 atoms): 179 to 577 s each on 8 vCPUs (AMD EPYC, Intel Xeon).", "PBEsol stresses of the perfect crystal, for its lattice, in the DFT code (3 atoms): 22 s on 16 vCPUs (AMD EPYC).", "PBEsol single point, with a search for lower electronic states, in the DFT code, 4 runs (81 atoms): 135 to 412 s each on 8 vCPUs (AMD EPYC, Intel Xeon).", "RPBE stresses of the perfect crystal, for its lattice, in the DFT code (3 atoms): 25 s on 16 vCPUs (AMD EPYC).", "RPBE single point, with a search for lower electronic states, in the DFT code, 4 runs (81 atoms): 102 to 185 s each on 8 vCPUs (AMD EPYC).", "r²SCAN single point, with a search for lower electronic states, in the DFT code, 5 runs (210 atoms): 621 to 1,117 s each on 16 vCPUs (AMD EPYC, Intel Xeon).", "PBEsol single point, with a search for lower electronic states, in the DFT code, 2 runs (210 atoms): 498 to 693 s each on 16 vCPUs (Intel Xeon).", "RPBE single point, with a search for lower electronic states, in the DFT code, 2 runs (210 atoms): 576 to 721 s each on 16 vCPUs (AMD EPYC, Intel Xeon).", "r²SCAN single point, with a search for lower electronic states, in the DFT code (210 atoms): 51 s on one H200.", "r²SCAN relaxation, 5 runs (210 to 432 atoms): 14 to 22 s each on one H100.", "r²SCAN single point, with a search for lower electronic states, in the DFT code, 5 runs (210 to 432 atoms): 58 to 77 s each on one H100.", "PBEsol single point, with a search for lower electronic states, in the DFT code, 4 runs (210 to 432 atoms): 23 to 46 s each on one H100.", "PBEsol single point, with a search for lower electronic states, in the DFT code (210 atoms): 37 s on one H200.", "RPBE single point, with a search for lower electronic states, in the DFT code, 4 runs (210 to 432 atoms): 26 to 53 s each on one H100.", "RPBE single point, with a search for lower electronic states, in the DFT code (210 atoms): 33 s on one H200."]}